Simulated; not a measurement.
{"formula": "Ti4InSb", "space_group": "C2/m", "property": "relaxed structure and formation energy", "method": {"name": "r²SCAN", "program": "dft", "known_error": "On alloys and other crystals with few anions or none in our tests, it missed measured formation enthalpies by 0.05 eV per atom and volumes by 1.5% on average. Its competing phases and elements may have used any of our builds. Put on one zero, their energies agreed within 0.13 meV per atom in nine of ten, but about one magnetic run in fifty ended in another state."}, "notes": ["A learned potential took the relaxation's first steps, and DFT finished it. No distortion of lower symmetry was looked for, except any that an order of spins or orbitals brings, so the crystal may be unstable against one.", "The values with spin–orbit coupling rest on a further run, with no atom moved and the spins started along c. All the others leave it out.", "The hull is built from a list of measured and predicted phases of these elements, in the same method. Most of those were relaxed by a learned potential and then loosely by DFT, which in a few left the potential's cell as it was.", "In our tests the cohesive energies of 22 transition metals missed by 0.4 eV per atom on average, and a compound carries its elements' errors in proportion.", "The states at the Fermi level are averaged over about 0.1 eV.", "A label such as Ti1 counts that element's sites, in the structure's order.", "The formation energy is relative to ω-Ti (lower in r²SCAN than its usual form), tetragonal In and rhombohedral Sb.", "Our list of phases has no other structure of this formula, so none was compared."], "caution": "Some of these results are doubtful; see the notes after them.", "structure": {"cell": {"a": 9.786, "b": 3.629, "c": 6.589, "beta": 109.74}, "sites": [["Ti", "4i", 0.3289, 0, 0.1659], ["Ti", "4i", 0.3284, 0, 0.663], ["In", "2a", 0, 0, 0], ["Sb", "2c", 0, 0, 0.5]], "relaxed_in": "r²SCAN", "before_relaxation": {"source": "a calculated one from the Alexandria database", "space_group": "C2/m", "cell": {"a": 9.741, "b": 3.61, "c": 6.682, "beta": 110.11}, "sites": [["Ti", "4i", 0.3294, 0, 0.1656], ["Ti", "4i", 0.3289, 0, 0.6638], ["In", "2a", 0, 0, 0], ["Sb", "2c", 0, 0, 0.5]]}}, "values": {"formation_energy_eV_per_atom": -0.328, "energy_above_hull_meV_per_atom": 61, "cohesive_energy_eV_per_atom": 4.27, "band_gap_eV": 0.0, "states_at_fermi_level_per_eV_per_atom": 0.82, "unenhanced_sommerfeld_coefficient_mJ_per_K2_per_mol_of_atoms": 1.94, "density_g_per_cm3": 6.46, "volume_Å3_per_atom": 18.35, "magnetic_order": "antiferromagnetic", "kind_of_order_is_decided_in_this_method": true, "net_moment_μB_per_formula_unit": 0.0, "formation_energy_with_spin_orbit_eV_per_atom": -0.329, "band_gap_with_spin_orbit_eV": 0.0, "states_at_fermi_level_with_spin_orbit_per_eV_per_atom": 0.83, "dimensions_of_bonding": 3, "is_polar": false, "nearest_neighbours_Å": {"Ti–Ti": 2.83, "Ti–Sb": 2.91, "Ti–In": 2.92}, "neighbours": {"Ti1": "7 Ti at 2.85 to 3.31 Å, 2 Sb at 2.91 Å and 3 In (2 at 2.92 and 1 at 3.03 Å)", "Ti2": "7 Ti at 2.83 to 3.31 Å, 3 Sb (2 at 2.91 and 1 at 3.03 Å) and 2 In at 2.92 Å", "In": "10 Ti (8 at 2.92 and 2 at 3.03 Å) and 2 Sb at 3.29 Å", "Sb": "10 Ti (8 at 2.91 and 2 at 3.03 Å) and 2 In at 3.29 Å"}, "shortest_distances_of_other_pairs_Å": {"In–In": 3.63, "Sb–Sb": 3.63}, "lowest_mixture_of_other_formulas": [{"formula": "Ti2In", "space_group": "I4/mmm", "share_of_atoms": 0.5, "formation_energy_eV_per_atom": -0.227, "structure_is_from": "OQMD"}, {"formula": "Ti2Sb", "space_group": "Cmce", "share_of_atoms": 0.5, "formation_energy_eV_per_atom": -0.551, "structure_is_from": "our own calculations"}], "energy_above_that_mixture_meV_per_atom": 61}, "notes_on_the_results": {"notes": ["DFT often gives a metal weak moments that the real one lacks, so this one's may not be real.", "In its magnetic order, a distortion strains the crystal by up to 0.7%, which is averaged out in the structure that is given."]}, "run_times": {"relaxation_and_ground_state": ["The learned potential PET-MAD, first guess at the structure, which DFT may not use (6 atoms): 13 s on 4 vCPUs (AMD EPYC).", "r²SCAN single point, 4 runs (6 atoms): from 6 s (288 k-points, light settings) to 21 s (288 k-points, spin-polarised, light settings) on 4 vCPUs (AMD EPYC), summing to 50 s.", "r²SCAN single point, 13 runs (spin-polarised): from 7 s (12 atoms, 144 k-points, light settings) to 43 s (12 atoms, 432 k-points) on 16 vCPUs (AMD EPYC), summing to 3.4 min.", "r²SCAN relaxation, 2 runs (spin-polarised, 7 steps): 32 s (6 atoms, 392 k-points) and 46 s (12 atoms, 210 k-points) on 16 vCPUs (AMD EPYC).", "r²SCAN single point with band energies (12 atoms, 432 k-points, bands at 569 k-points, spin-polarised): 82 s on 16 vCPUs (AMD EPYC).", "r²SCAN single point with density of states (12 atoms, 96 k-points, 768-point k-mesh for the density of states, spin-polarised): 28 s on 16 vCPUs (AMD EPYC).", "r²SCAN+SOC single point with density of states (12 atoms, 96 k-points, 768-point k-mesh for the density of states): 2.8 min on 16 vCPUs (AMD EPYC).", "Together these used 2.5 vCPU-hours."]}}